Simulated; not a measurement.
{"formula": "AgFeSe2", "space_group": "I-42d", "property": "the gap and the moments in a hybrid functional", "method": {"name": "a hybrid functional, starting from the crystal as relaxed in r²SCAN", "program": "dft", "settings": {"hybrid": "r2SCANh"}, "run_in": "r²SCANh", "as_run": ["The DFT code calculated the crystal as relaxed in r²SCAN, with no atom moved and in its magnetic order, in r²SCANh, which has 10% exact exchange at every range, with the rest of exchange and correlation from r²SCAN."], "in_general": "Bands and any moments are made self-consistent in the hybrid from the ground state's magnetic order, with atoms held and without spin–orbit coupling. The less a crystal screens, the more exact exchange it needs. In our tests against 125 nonmagnetic solids' measured gaps, HSE06 was mostly nearer where PBE0 gave under 5 eV, which averaged 0.5 too wide. PBE0 was nearer above. Beyond 6.5 eV both fell short. The DFT code gives the levels and the moments, and our own scripts find the band edges among them."}, "notes": ["The DFT code calculated the crystal as relaxed in r²SCAN, with no atom moved and in its magnetic order, in r²SCANh, which has 10% exact exchange at every range, with the rest of exchange and correlation from r²SCAN."], "values": {"band_gap_by_r²SCANh_in_eV": 1.52}, "structure": {"cell": {"a": 5.924, "c": 10.952}, "sites": [["Ag", "4a", 0, 0, 0], ["Fe", "4b", 0, 0, 0.5], ["Se", "8d", 0.2891, 0.25, 0.125]], "relaxed_in": "r²SCAN", "starting_structure": "a calculated one from the Alexandria database"}, "notes_on_the_results": {"notes": ["Band gap (r²SCANh): 1.52 eV, indirect, from the zone-boundary point k = (0.5, 0.5, 0) to the zone-boundary point k = (0, 0, 1). The least direct gap is 1.70 eV, at the zone-boundary point k = (0.5, 0.5, 0). r²SCAN's own gap is 0.68 eV, and its least direct gap is 0.96 eV. Here k is in the reciprocal axes of the conventional cell.", "Moments in r²SCANh: Fe 3.63 (3.45 before) μB, with a net moment of 0.00 μB per formula unit."]}, "run_times": {"this_calculation": ["r²SCANh single point (8 atoms, 32 k-points, spin-polarised): 37 s on 16 vCPUs (Intel Xeon).", "r²SCANh single point with band energies (8 atoms, 32 k-points, bands at 5 k-points, spin-polarised): 43 s on 16 vCPUs (AMD EPYC).", "Together these used 21 vCPU-minutes."]}}